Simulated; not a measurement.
{"material": "TiOs on 3C-SiC(001)", "family": "contacts to silicon carbide", "design": {"semiconductor": "3C-SiC", "face": "(001)", "contact": "TiOs"}, "name": "TiOs on 3C-SiC(001)", "semiconductor": "3C-SiC", "semiconductor_face": "(001)", "contact": "TiOs", "contact_structure": "relaxed from COD 1537945", "contact_space_group": "Pm-3m", "spin": "none, so any magnetic order is left out", "terminating_element": null, "segregated_element": null, "method": "Periodic cells of alternating semiconductor and contact, each with two interfaces and its own orientation of the contact, which takes the strain. The learned potential PET-MAD chose each cell's endings and arrangement. Our DFT code then relaxed all but the semiconductor's middle in r²SCAN (PAW, 480 eV). A barrier joins r²SCAN's Fermi level to the bulk's HSE06 band edges through the electrostatic potential in that middle, with spin–orbit coupling in the valence edge. It and the interface energy are means of the cell's two interfaces. The interface energy is against the bulk semiconductor and the strained contact, whose strain energy is the learned potential's, at the chemical potentials given, which are in the middle of any range that is left free, and against the pure element for any added atoms. That with no reservoir has each cell at the potentials that favour it least, of those that the two crystals allow. A relaxation has settled once its forces are under 0.12 eV/Å and the next step promises under 0.03 eV, or once they are under 0.35 eV/Å and two steps have gained under 0.03 eV.", "check_against_measurements": {"summary": "This method failed its comparison with measurements on such contacts. Against 8 published barriers of cleanly laid or reacted contacts on bare 6H-SiC, it was 0.39 eV off (root mean square), and 0.18 eV too high on average. Seven more, on oxygen-covered 3C-SiC, were 0.71 eV too low. Over all 15, the difference between two contacts was 0.51 eV off, which is worse than the 0.41 eV of predicting none, and had the right sign in only 12 of 23 pairs that differ by 0.2 eV or more. Most compounds, and interface energies, are unchecked. The calculated gaps are 0.11 to 0.14 eV under the measured ones in Hara's thesis (Kyoto University). So these values are this method's, and aren't known to be a real contact's.", "properties": {}}, "notes": ["every interface is clean and at 0 K; the search lets the outer 3 to 4 Å of each crystal mix, which for a reactive metal can take up most or all of the contact, as that may be only 11 Å thick", "the search is short and can miss the lowest arrangement, and the barriers have no image lowering or band bending", "the k-mesh is shifted to leave out the zone's centre, so states at a band's very edge aren't sampled; a negative barrier means that the Fermi level lies in the band, and its size is rough", "VASP supplied the band edges' small steps from the k-mesh to the true extrema, and the spin–orbit shift"], "caution": "Some of these results are doubtful; see the notes after them.", "electron_barrier_eV": 0.75, "hole_barrier_eV": 1.47, "hse06_band_gap_eV": 2.22, "interface_energy_J_per_m2": 2.03, "interface_energy_with_no_reservoir_J_per_m2": 2.92, "values_are": "means over the cells", "cells_without_a_result": 0, "barrier_standard_error_eV": 0.77, "barrier_standard_error_is": "from these cells' scatter", "chemical_potentials_against_the_elements_eV": {"Si": -0.36, "C": -0.36, "Ti": -0.81, "Os": -0.81}, "cells": [{"contact_face": "(100)", "contact_strains_percent": [-0.1, -0.1], "area_angstrom2": 47.4, "formula": "C52Os20Si50Ti25", "electron_barrier_eV": -0.02, "hole_barrier_eV": 2.24, "interface_energy_J_per_m2": 1.92, "rough_electron_barriers_at_the_semiconductors_upper_and_lower_faces_from_the_field_in_its_middle_eV": [-0.18, 0.14], "k_mesh": [4, 4, 1], "largest_force_eV_per_angstrom": 0.049, "relaxation_settled": true, "thickest_mixed_layer_angstrom": 0.0, "contact_atoms": 45, "contact_atoms_over_3.6_angstrom_from_the_semiconductors": 27, "structure_from_the_learned_potential": {"lattice_angstrom": [[3.079, 6.157, 0.0], [-6.157, 3.079, 0.0], [1.373, -2.793, 36.483]], "species": ["Ti", "Ti", "Ti", "Ti", "Ti", "Os", "Os", "Os", "Os", "Os", "Ti", "Ti", "Ti", "Ti", "Ti", "C", "C", "C", "Si", "Si", "Si", "Si", "Si", "C", "C", "C", "C", "C", "Si", "Si", "Si", "Si", "Si", "C", "C", "C", "C", "C", "Si", "Si", "Si", "Si", "Si", "C", "C", "C", "C", "C", "Si", "Si", "Si", "Si", "Si", "C", "C", "C", "C", "C", "Si", "Si", "Si", "Si", "Si", "C", "C", "C", "C", "C", "Si", "Si", "Si", "Si", "Si", "C", "C", "C", "C", "C", "Si", "Si", "Si", "Si", "Si", "C", "C", "C", "C", "C", "Si", "Si", "Si", "Si", "Si", "C", "C", "C", "C", "C", "Si", "Si", "Si", "Si", "Si", "C", "C", "C", "C", "C", "Si", "Si", "Si", "Si", "Si", "C", "C", "C", "C", "Ti", "Ti", "Ti", "Ti", "Ti", "Os", "Os", "Os", "Os", "Os", "Ti", "Ti", "Ti", "Ti", "Ti", "Os", "Os", "Os", "Os", "Os", "Ti", "Ti", "Ti", "Ti", "Ti", "Os", "Os", "Os", "Os", "Os"], "cartesian_positions_angstrom": [[-1.307, 3.091, -15.734], [1.161, 4.93, -15.715], [-0.696, 7.407, -15.704], [-5.598, 3.705, -15.697], [-3.167, 5.543, -15.691], [-1.593, 0.953, -14.247], [-1.033, 5.235, -14.209], [0.849, 2.778, -14.142], [-3.443, 3.38, -14.115], [-2.831, 7.697, -14.095], [-1.25, 3.093, -12.646], [1.136, 4.996, -12.616], [-0.642, 7.312, -12.532], [-3.156, 5.526, -12.512], [-5.62, 3.67, -12.508], [-1.545, 1.0, -12.124], [-0.988, 5.162, -12.023], [-2.849, 7.678, -11.651], [-1.952, 1.432, -10.392], [-1.8, 4.729, -10.359], [-4.335, 4.653, -10.344], [1.756, 4.582, -10.334], [-1.499, 7.705, -10.237], [-1.559, 3.068, -9.42], [1.536, 6.143, -9.265], [-4.612, 3.117, -9.241], [-4.577, 6.164, -9.23], [-1.559, 6.16, -9.185], [-0.012, 3.074, -8.24], [-0.005, 0.04, -8.173], [-3.069, 3.085, -8.174], [0.0, 6.127, -8.15], [-3.08, 6.165, -8.104], [-0.011, 1.568, -7.101], [-0.013, 4.589, -7.098], [-3.065, 1.537, -7.094], [-3.08, 7.728, -7.076], [-3.072, 4.606, -7.065], [-1.535, 7.706, -5.99], [1.533, 4.617, -5.992], [-4.625, 4.621, -5.991], [-1.537, 1.545, -5.989], [-1.535, 4.61, -5.98], [-4.62, 3.084, -4.903], [1.54, 3.08, -4.905], [1.536, 6.158, -4.907], [-1.539, 3.076, -4.896], [-1.537, 6.16, -4.908], [0.0, 6.157, -3.81], [-3.079, 3.079, -3.81], [-3.079, 6.157, -3.81], [0.0, 0.0, -3.81], [0.0, 3.079, -3.81], [-3.079, 1.539, -2.721], [-3.079, 4.618, -2.721], [-3.079, 7.696, -2.721], [0.0, 1.539, -2.721], [0.0, 4.618, -2.721], [1.539, 4.618, -1.633], [-1.539, 1.539, -1.633], [-1.539, 4.618, -1.633], [-1.539, 7.696, -1.633], [-4.618, 4.618, -1.633], [1.539, 6.157, -0.544], [-1.539, 3.079, -0.544], [-1.539, 6.157, -0.544], [-4.618, 3.079, -0.544], [1.539, 3.079, -0.544], [-3.079, 6.157, 0.544], [0.0, 0.0, 0.544], [0.0, 3.079, 0.544], [0.0, 6.157, 0.544], [-3.079, 3.079, 0.544], [-3.079, 7.696, 1.633], [0.0, 1.539, 1.633], [0.0, 4.618, 1.633], [-3.079, 1.539, 1.633], [-3.079, 4.618, 1.633], [-1.539, 4.618, 2.721], [-1.539, 7.696, 2.721], [-4.618, 4.618, 2.721], [1.539, 4.618, 2.721], [-1.539, 1.539, 2.721], [-1.539, 6.157, 3.81], [-4.618, 3.079, 3.81], [1.539, 3.079, 3.81], [1.539, 6.157, 3.81], [-1.539, 3.079, 3.81], [-0.012, 3.075, 4.886], [-0.001, 6.16, 4.895], [-3.071, 3.077, 4.9], [-3.069, 6.148, 4.893], [-0.002, 0.0, 4.896], [-0.023, 4.61, 5.974], [-3.044, 7.684, 5.981], [-0.038, 1.551, 5.994], [-3.054, 1.543, 6.005], [-3.076, 4.612, 6.01], [1.542, 4.601, 6.994], [-4.66, 4.614, 7.042], [-1.494, 7.689, 7.082], [-1.533, 4.617, 7.108], [-1.548, 1.552, 7.14], [1.515, 3.085, 8.084], [1.555, 6.101, 8.1], [-4.638, 3.072, 8.135], [-1.473, 6.172, 8.229], [-1.576, 3.098, 8.339], [-3.106, 6.089, 9.15], [-3.104, 8.987, 9.181], [0.079, 3.331, 9.267], [0.142, 5.87, 9.279], [-3.248, 3.52, 9.296], [-3.244, 7.403, 10.548], [0.9, 6.704, 10.903], [0.356, 2.472, 10.915], [-3.885, 3.084, 10.995], [-1.184, 7.146, 11.413], [-1.769, 2.633, 11.424], [-3.674, 5.183, 11.438], [0.744, 4.593, 11.444], [0.056, 0.352, 11.446], [-3.314, 7.375, 13.009], [-1.478, 4.912, 13.018], [0.954, 6.756, 13.089], [0.37, 2.481, 13.104], [-3.91, 3.056, 13.119], [-1.173, 7.051, 14.594], [-3.614, 5.228, 14.593], [-1.781, 2.776, 14.603], [0.666, 4.607, 14.596], [0.062, 0.301, 14.596], [-3.937, 3.064, 16.142], [0.377, 2.449, 16.139], [-1.472, 4.912, 16.148], [-3.321, 7.375, 16.118], [0.989, 6.76, 16.138], [-3.629, 5.223, 17.687], [0.683, 4.604, 17.688], [-1.164, 7.069, 17.687], [0.068, 0.296, 17.678], [-1.781, 2.758, 17.69], [-3.931, 3.062, 19.239], [0.374, 2.452, 19.237], [-1.47, 4.91, 19.262], [-3.316, 7.371, 19.224], [0.99, 6.758, 19.241]]}, "structure_relaxed_in_r2scan": {"lattice_angstrom": [[3.079, 6.157, 0.0], [-6.157, 3.079, 0.0], [1.376, -2.765, 36.451]], "species": ["Ti", "Ti", "Ti", "Ti", "Ti", "Os", "Os", "Os", "Os", "Os", "Ti", "Ti", "Ti", "Ti", "Ti", "C", "C", "C", "Si", "Si", "Si", "Si", "Si", "C", "C", "C", "C", "C", "Si", "Si", "Si", "Si", "Si", "C", "C", "C", "C", "C", "Si", "Si", "Si", "Si", "Si", "C", "C", "C", "C", "C", "Si", "Si", "Si", "Si", "Si", "C", "C", "C", "C", "C", "Si", "Si", "Si", "Si", "Si", "C", "C", "C", "C", "C", "Si", "Si", "Si", "Si", "Si", "C", "C", "C", "C", "C", "Si", "Si", "Si", "Si", "Si", "C", "C", "C", "C", "C", "Si", "Si", "Si", "Si", "Si", "C", "C", "C", "C", "C", "Si", "Si", "Si", "Si", "Si", "C", "C", "C", "C", "C", "Si", "Si", "Si", "Si", "Si", "C", "C", "C", "C", "Ti", "Ti", "Ti", "Ti", "Ti", "Os", "Os", "Os", "Os", "Os", "Ti", "Ti", "Ti", "Ti", "Ti", "Os", "Os", "Os", "Os", "Os", "Ti", "Ti", "Ti", "Ti", "Ti", "Os", "Os", "Os", "Os", "Os"], "cartesian_positions_angstrom": [[-1.33, 3.073, -15.737], [1.138, 4.918, -15.69], [-0.721, 7.39, -15.674], [-5.625, 3.684, -15.695], [-3.181, 5.536, -15.687], [-1.624, 0.943, -14.248], [-1.06, 5.216, -14.213], [0.813, 2.764, -14.138], [-3.48, 3.376, -14.108], [-2.864, 7.685, -14.113], [-1.263, 3.076, -12.682], [1.118, 4.975, -12.607], [-0.662, 7.295, -12.512], [-3.179, 5.495, -12.532], [-5.641, 3.689, -12.536], [-1.591, 1.009, -12.135], [-1.022, 5.126, -12.042], [-2.858, 7.694, -11.652], [-1.932, 1.415, -10.397], [-1.8, 4.735, -10.366], [-4.385, 4.629, -10.35], [1.75, 4.603, -10.327], [-1.55, 7.706, -10.23], [-1.565, 3.065, -9.417], [1.544, 6.152, -9.239], [-4.61, 3.105, -9.21], [-4.58, 6.16, -9.238], [-1.561, 6.155, -9.174], [-0.01, 3.076, -8.248], [-0.004, 0.042, -8.158], [-3.068, 3.078, -8.169], [0.002, 6.124, -8.145], [-3.088, 6.161, -8.108], [-0.004, 1.571, -7.089], [-0.012, 4.588, -7.089], [-3.059, 1.534, -7.082], [-3.081, 7.721, -7.067], [-3.07, 4.604, -7.06], [-1.534, 7.704, -5.99], [1.534, 4.615, -5.991], [-4.621, 4.621, -5.991], [-1.533, 1.545, -5.988], [-1.536, 4.609, -5.982], [-4.62, 3.082, -4.899], [1.541, 3.079, -4.898], [1.537, 6.157, -4.901], [-1.538, 3.076, -4.891], [-1.536, 6.158, -4.902], [0.0, 6.157, -3.81], [-3.079, 3.079, -3.81], [-3.079, 6.157, -3.81], [0.0, 0.0, -3.81], [0.0, 3.079, -3.81], [-3.079, 1.539, -2.721], [-3.079, 4.618, -2.721], [-3.079, 7.696, -2.721], [0.0, 1.539, -2.721], [0.0, 4.618, -2.721], [1.539, 4.618, -1.633], [-1.539, 1.539, -1.633], [-1.539, 4.618, -1.633], [-1.539, 7.696, -1.633], [-4.618, 4.618, -1.633], [1.539, 6.157, -0.544], [-1.539, 3.079, -0.544], [-1.539, 6.157, -0.544], [-4.618, 3.079, -0.544], [1.539, 3.079, -0.544], [-3.079, 6.157, 0.544], [0.0, 0.0, 0.544], [0.0, 3.079, 0.544], [0.0, 6.157, 0.544], [-3.079, 3.079, 0.544], [-3.079, 7.696, 1.633], [0.0, 1.539, 1.633], [0.0, 4.618, 1.633], [-3.079, 1.539, 1.633], [-3.079, 4.618, 1.633], [-1.539, 4.618, 2.721], [-1.539, 7.696, 2.721], [-4.618, 4.618, 2.721], [1.539, 4.618, 2.721], [-1.539, 1.539, 2.721], [-1.539, 6.157, 3.81], [-4.618, 3.079, 3.81], [1.539, 3.079, 3.81], [1.539, 6.157, 3.81], [-1.539, 3.079, 3.81], [-0.012, 3.078, 4.888], [-0.0, 6.16, 4.899], [-3.07, 3.078, 4.905], [-3.068, 6.15, 4.896], [-0.002, 0.0, 4.9], [-0.022, 4.608, 5.976], [-3.043, 7.683, 5.977], [-0.034, 1.555, 5.988], [-3.053, 1.541, 5.998], [-3.072, 4.616, 6.012], [1.546, 4.603, 6.994], [-4.66, 4.621, 7.039], [-1.488, 7.695, 7.083], [-1.53, 4.622, 7.122], [-1.548, 1.554, 7.142], [1.519, 3.09, 8.081], [1.561, 6.101, 8.084], [-4.632, 3.078, 8.115], [-1.464, 6.182, 8.23], [-1.577, 3.102, 8.342], [-3.101, 6.13, 9.165], [-3.094, 9.038, 9.175], [0.086, 3.301, 9.289], [0.17, 5.901, 9.29], [-3.274, 3.531, 9.313], [-3.224, 7.394, 10.571], [0.852, 6.707, 10.904], [0.315, 2.514, 10.949], [-3.887, 3.106, 11.0], [-1.206, 7.176, 11.452], [-1.789, 2.627, 11.439], [-3.689, 5.192, 11.44], [0.693, 4.613, 11.463], [0.038, 0.371, 11.427], [-3.338, 7.39, 13.018], [-1.498, 4.927, 13.022], [0.931, 6.762, 13.09], [0.345, 2.492, 13.107], [-3.925, 3.076, 13.115], [-1.193, 7.072, 14.588], [-3.643, 5.241, 14.578], [-1.799, 2.78, 14.594], [0.656, 4.617, 14.587], [0.044, 0.309, 14.559], [-3.959, 3.079, 16.136], [0.356, 2.462, 16.136], [-1.493, 4.925, 16.138], [-3.342, 7.39, 16.115], [0.969, 6.774, 16.133], [-3.648, 5.234, 17.672], [0.662, 4.616, 17.677], [-1.184, 7.082, 17.668], [0.049, 0.308, 17.65], [-1.8, 2.768, 17.671], [-3.952, 3.076, 19.21], [0.355, 2.468, 19.209], [-1.491, 4.924, 19.228], [-3.337, 7.384, 19.197], [0.97, 6.772, 19.214]]}}, {"contact_face": "(100)", "contact_strains_percent": [-0.1, -0.1], "area_angstrom2": 37.9, "formula": "C40Os20Si44Ti16", "electron_barrier_eV": 1.51, "hole_barrier_eV": 0.71, "interface_energy_J_per_m2": 2.13, "k_mesh": [4, 4, 1], "largest_force_eV_per_angstrom": 0.096, "relaxation_settled": true, "thickest_mixed_layer_angstrom": 0.0, "contact_atoms": 36, "contact_atoms_over_3.6_angstrom_from_the_semiconductors": 28, "structure_from_the_learned_potential": {"lattice_angstrom": [[6.157, 0.0, 0.0], [0.0, 6.157, 0.0], [1.542, -1.558, 37.797]], "species": ["Os", "Os", "Os", "Os", "Ti", "Ti", "Ti", "Ti", "Os", "Os", "Os", "Os", "Si", "Si", "Si", "Si", "C", "C", "C", "C", "Si", "Si", "Si", "Si", "C", "C", "C", "C", "Si", "Si", "Si", "Si", "C", "C", "C", "C", "Si", "Si", "Si", "Si", "C", "C", "C", "C", "Si", "Si", "Si", "Si", "C", "C", "C", "C", "Si", "Si", "Si", "Si", "C", "C", "C", "C", "Si", "Si", "Si", "Si", "C", "C", "C", "C", "Si", "Si", "Si", "Si", "C", "C", "C", "C", "Si", "Si", "Si", "Si", "C", "C", "C", "C", "Si", "Si", "Si", "Si", "C", "C", "C", "C", "Si", "Si", "Si", "Si", "Os", "Os", "Os", "Os", "Ti", "Ti", "Ti", "Ti", "Os", "Os", "Os", "Os", "Ti", "Ti", "Ti", "Ti", "Os", "Os", "Os", "Os", "Ti", "Ti", "Ti", "Ti"], "cartesian_positions_angstrom": [[0.008, 4.623, -15.281], [3.086, 4.623, -15.281], [3.086, 1.544, -15.281], [0.008, 1.544, -15.281], [1.546, 6.163, -13.637], [4.624, 3.085, -13.637], [4.624, 6.163, -13.637], [1.546, 3.085, -13.637], [3.082, 1.547, -12.238], [0.003, 4.625, -12.238], [0.003, 1.547, -12.238], [3.082, 4.625, -12.238], [4.62, 1.545, -10.371], [1.541, 1.544, -10.371], [1.541, 4.623, -10.371], [4.619, 4.623, -10.371], [1.538, 3.083, -9.248], [4.618, 3.083, -9.248], [4.617, 6.161, -9.249], [1.538, 0.004, -9.248], [-0.0, 3.082, -8.177], [3.078, 6.162, -8.178], [3.078, 3.083, -8.178], [-0.001, 0.004, -8.178], [3.079, 1.544, -7.079], [6.157, 1.542, -7.078], [3.077, 4.622, -7.079], [-0.0, 4.622, -7.078], [4.617, 4.62, -5.994], [1.54, 1.542, -5.994], [4.618, 1.542, -5.993], [1.539, 4.62, -5.993], [1.539, 0.002, -4.897], [1.539, 3.08, -4.897], [4.618, 0.002, -4.897], [4.618, 3.081, -4.897], [3.079, 3.079, -3.81], [3.079, 0.0, -3.81], [6.157, 3.079, -3.81], [6.157, 0.0, -3.81], [3.079, 4.618, -2.721], [3.079, 1.539, -2.721], [6.157, 4.618, -2.721], [6.157, 1.539, -2.721], [4.618, 1.539, -1.633], [4.618, 4.618, -1.633], [1.539, 1.539, -1.633], [1.539, 4.618, -1.633], [4.618, 3.079, -0.544], [4.618, 0.0, -0.544], [1.539, 3.079, -0.544], [1.539, 0.0, -0.544], [0.0, 0.0, 0.544], [0.0, 3.079, 0.544], [3.079, 0.0, 0.544], [3.079, 3.079, 0.544], [0.0, 1.539, 1.633], [0.0, 4.618, 1.633], [3.079, 1.539, 1.633], [3.079, 4.618, 1.633], [1.539, 4.618, 2.721], [1.539, 1.539, 2.721], [4.618, 4.618, 2.721], [4.618, 1.539, 2.721], [1.539, 0.0, 3.81], [1.539, 3.079, 3.81], [4.618, 0.0, 3.81], [4.618, 3.079, 3.81], [3.079, 3.077, 4.903], [3.079, -0.001, 4.902], [6.157, 3.077, 4.902], [6.157, -0.001, 4.902], [3.078, 4.616, 5.99], [6.157, 1.538, 5.989], [6.158, 4.616, 5.989], [3.078, 1.538, 5.99], [1.54, 4.615, 7.086], [1.539, 1.537, 7.086], [4.618, 4.616, 7.086], [4.618, 1.536, 7.086], [1.54, 3.075, 8.172], [4.618, 6.154, 8.171], [4.617, 3.076, 8.171], [1.54, 6.154, 8.171], [0.0, 3.073, 9.271], [3.079, 3.073, 9.272], [6.158, 6.151, 9.27], [3.079, 6.152, 9.27], [6.157, 1.533, 10.34], [3.078, 4.613, 10.341], [3.078, 1.534, 10.341], [6.157, 4.612, 10.341], [4.618, 4.611, 11.463], [4.618, 1.533, 11.462], [1.539, 4.611, 11.463], [1.539, 1.533, 11.462], [4.624, 6.151, 13.327], [4.624, 3.072, 13.328], [1.546, 3.072, 13.327], [1.546, 6.151, 13.327], [0.01, 4.612, 14.722], [0.01, 1.533, 14.722], [3.088, 1.533, 14.722], [3.088, 4.612, 14.722], [4.629, 3.068, 16.366], [1.551, 3.068, 16.366], [4.629, 6.146, 16.366], [1.551, 6.146, 16.366], [3.089, 1.529, 17.875], [3.089, 4.608, 17.875], [0.01, 1.529, 17.875], [0.01, 4.608, 17.875], [4.629, 3.066, 19.441], [4.629, 6.144, 19.441], [1.55, 3.066, 19.441], [1.55, 6.144, 19.441], [3.088, 1.528, 21.007], [3.088, 4.606, 21.007], [0.01, 1.528, 21.007], [0.01, 4.606, 21.007]]}, "structure_relaxed_in_r2scan": {"lattice_angstrom": [[6.157, 0.0, 0.0], [0.0, 6.157, 0.0], [1.547, -1.553, 37.776]], "species": ["Os", "Os", "Os", "Os", "Ti", "Ti", "Ti", "Ti", "Os", "Os", "Os", "Os", "Si", "Si", "Si", "Si", "C", "C", "C", "C", "Si", "Si", "Si", "Si", "C", "C", "C", "C", "Si", "Si", "Si", "Si", "C", "C", "C", "C", "Si", "Si", "Si", "Si", "C", "C", "C", "C", "Si", "Si", "Si", "Si", "C", "C", "C", "C", "Si", "Si", "Si", "Si", "C", "C", "C", "C", "Si", "Si", "Si", "Si", "C", "C", "C", "C", "Si", "Si", "Si", "Si", "C", "C", "C", "C", "Si", "Si", "Si", "Si", "C", "C", "C", "C", "Si", "Si", "Si", "Si", "C", "C", "C", "C", "Si", "Si", "Si", "Si", "Os", "Os", "Os", "Os", "Ti", "Ti", "Ti", "Ti", "Os", "Os", "Os", "Os", "Ti", "Ti", "Ti", "Ti", "Os", "Os", "Os", "Os", "Ti", "Ti", "Ti", "Ti"], "cartesian_positions_angstrom": [[0.002, 4.622, -15.295], [3.08, 4.622, -15.295], [3.08, 1.544, -15.295], [0.002, 1.544, -15.295], [1.54, 6.162, -13.694], [4.618, 3.083, -13.694], [4.619, 6.162, -13.694], [1.54, 3.083, -13.694], [3.081, 1.543, -12.249], [0.002, 4.621, -12.249], [0.002, 1.543, -12.249], [3.081, 4.621, -12.249], [4.619, 1.542, -10.363], [1.541, 1.542, -10.363], [1.541, 4.62, -10.363], [4.619, 4.62, -10.363], [1.541, 3.081, -9.26], [4.619, 3.08, -9.26], [4.619, 6.159, -9.261], [1.54, 0.002, -9.26], [0.001, 3.08, -8.17], [3.08, 6.159, -8.172], [3.08, 3.081, -8.17], [0.001, 0.002, -8.171], [3.079, 1.54, -7.082], [6.157, 1.541, -7.082], [3.079, 4.62, -7.082], [0.0, 4.62, -7.082], [4.618, 4.619, -5.992], [1.54, 1.541, -5.991], [4.618, 1.541, -5.991], [1.54, 4.619, -5.991], [1.54, 0.001, -4.903], [1.539, 3.08, -4.902], [4.618, 0.001, -4.903], [4.618, 3.08, -4.902], [3.079, 3.079, -3.81], [3.079, 0.0, -3.81], [6.157, 3.079, -3.81], [6.157, 0.0, -3.81], [3.079, 4.618, -2.721], [3.079, 1.539, -2.721], [6.157, 4.618, -2.721], [6.157, 1.539, -2.721], [4.618, 1.539, -1.633], [4.618, 4.618, -1.633], [1.539, 1.539, -1.633], [1.539, 4.618, -1.633], [4.618, 3.079, -0.544], [4.618, 0.0, -0.544], [1.539, 3.079, -0.544], [1.539, 0.0, -0.544], [0.0, 0.0, 0.544], [0.0, 3.079, 0.544], [3.079, 0.0, 0.544], [3.079, 3.079, 0.544], [0.0, 1.539, 1.633], [0.0, 4.618, 1.633], [3.079, 1.539, 1.633], [3.079, 4.618, 1.633], [1.539, 4.618, 2.721], [1.539, 1.539, 2.721], [4.618, 4.618, 2.721], [4.618, 1.539, 2.721], [1.539, 0.0, 3.81], [1.539, 3.079, 3.81], [4.618, 0.0, 3.81], [4.618, 3.079, 3.81], [3.079, 3.078, 4.9], [3.079, -0.001, 4.9], [6.157, 3.078, 4.9], [6.157, -0.001, 4.9], [3.079, 4.616, 5.993], [6.157, 1.538, 5.993], [6.157, 4.616, 5.993], [3.079, 1.538, 5.993], [1.54, 4.616, 7.082], [1.54, 1.538, 7.082], [4.618, 4.616, 7.082], [4.618, 1.538, 7.082], [1.54, 3.077, 8.173], [4.618, 6.155, 8.173], [4.618, 3.077, 8.174], [1.54, 6.155, 8.173], [0.001, 3.076, 9.262], [3.079, 3.076, 9.262], [6.158, 6.155, 9.262], [3.079, 6.155, 9.262], [6.158, 1.537, 10.352], [3.08, 4.616, 10.352], [3.08, 1.537, 10.352], [6.158, 4.616, 10.352], [4.619, 4.615, 11.455], [4.619, 1.536, 11.455], [1.54, 4.615, 11.455], [1.54, 1.536, 11.455], [4.624, 6.153, 13.342], [4.624, 3.075, 13.342], [1.545, 3.075, 13.342], [1.545, 6.153, 13.342], [0.008, 4.613, 14.788], [0.008, 1.534, 14.788], [3.086, 1.534, 14.788], [3.086, 4.613, 14.788], [4.626, 3.072, 16.388], [1.548, 3.072, 16.388], [4.626, 6.151, 16.388], [1.548, 6.151, 16.388], [3.087, 1.532, 17.892], [3.087, 4.611, 17.892], [0.009, 1.532, 17.892], [0.009, 4.611, 17.892], [4.627, 3.071, 19.435], [4.627, 6.15, 19.435], [1.548, 3.071, 19.435], [1.548, 6.15, 19.435], [3.088, 1.531, 20.978], [3.088, 4.61, 20.978], [0.01, 1.531, 20.978], [0.01, 4.61, 20.978]]}}], "notes_on_the_results": {"notes": ["at electron barriers under 0.02 eV the Fermi level is inside r²SCAN's own conduction band, whose electrons may hold the barrier up", "the search could add or remove atoms at the chemical potentials given, as if from a reservoir, and the interface energy includes what that gained; had the two crystals been their only source, with pure elements left over, the same cells would give 2.92 J/m², or less if those elements reacted in turn"]}, "run_times": ["structure search with the learned potential PET-MAD, 2 runs (120 to 147 atoms): 381 to 447 s each on 16 vCPUs (Intel Xeon).", "r²SCAN relaxation in our DFT code, 2 runs (120 to 147 atoms): 74 to 89 s each on 16 vCPUs (AMD EPYC, Intel Xeon).", "r²SCAN single point in our DFT code (147 atoms): 641 s on 16 vCPUs (Intel Xeon).", "r²SCAN single point in our DFT code (120 atoms): 49 s on 16 vCPUs (AMD EPYC)."]}